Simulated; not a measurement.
{"formula": "Hf2Cr2Si2C", "space_group": "C2/m", "property": "magnetic ground state among collinear orders", "method": {"name": "r²SCAN", "program": "dft", "known_error": "On metals of V to Ni other than oxides and halides in our tests, it told rightly whether a magnet has a net moment or is an antiferromagnet in 82 of 96, made strong magnets' net moments 14% too large on average, and gave moments to 13 of 22 that have no magnetic order. Its competing phases and elements may have used any of our builds. Put on one zero, their energies agreed within 0.13 meV per atom in nine of ten, but about one magnetic run in fifty ended in another state."}, "notes": ["The moments are spins alone, and a site's is that within a sphere whose radius is about 0.4 of its atom's shortest bond.", "The values with spin–orbit coupling rest on a further run, with no atom moved and the spins started along c. All the others leave it out.", "r²SCAN puts the magnetic metals Cr, Fe and Co too low in energy beside many of their compounds, so one that has been made can seem unstable, most of all where that element is among its competing phases.", "Plain r²SCAN's moments in the antiferromagnetic metals that we tested were about right where the measured ones are large, but 1 to 2 μB too high where those are about 2 μB or less. Plain r²SCAN also gives moments, small or large, to many metals that have no magnetic order."], "caution": "Some of these results are doubtful; see the notes after them.", "structure": {"cell": {"a": 10.219, "b": 3.577, "c": 6.506, "beta": 124.43}, "sites": [["Hf", "4i", 0.4315, 0, 0.7098], ["Cr", "4i", 0.2091, 0, 0.0881], ["Si", "4i", 0.1382, 0, 0.6622], ["C", "2a", 0, 0, 0]], "relaxed_in": "r²SCAN", "starting_structure": "a calculated one from the Alexandria database"}, "values": {"magnetic_order": "antiferromagnetic", "kind_of_order_is_decided_in_this_method": true, "net_moment_μB_per_formula_unit": 0.0, "site_moments_μB": {"Cr": [1.09, -1.09]}, "with_spin_orbit": {"sizes_of_spin_moments_μB": {"Cr": 1.1}}, "without_it_on_the_same_k_points": {"sizes_of_spin_moments_μB": {"Cr": 1.1}}, "list_of_orders": [{"order": "the ground state's order (spins opposed in all of the Cr–Cr pairs at 2.49 Å, all at 3.72 Å and all at 5.27 Å)", "energy_meV_per_magnetic_atom": -45}, {"order": "spins opposed in all of the Cr–Cr pairs at 2.49 Å, none at 3.72 Å and none at 5.27 Å", "energy_meV_per_magnetic_atom": -40}, {"order": "spins opposed in all of the Cr–Cr pairs at 2.49 Å, none at 3.72 Å and all at 5.27 Å", "energy_meV_per_magnetic_atom": -40}, {"order": "spins opposed in all of the Cr–Cr pairs at 2.49 Å, all at 3.72 Å and none at 5.27 Å (0.9 μB on Cr)", "energy_meV_per_magnetic_atom": -36}, {"order": "parallel spins (0.5 μB on Cr)", "energy_meV_per_magnetic_atom": 0}]}, "ground_state": {"method": "r²SCAN", "program": "dft", "energy_above_hull_meV_per_atom": 125}, "notes_on_the_results": {"notes": ["By their coarse meshes of k-points, the list's energies can be several meV off.", "Spins are opposed in all of the Cr–Cr pairs at 2.51 Å and in none at 3.58 Å. The spins form alternating (1 0 −1) layers, 1.7 Å apart.", "This is the lowest state found from 19 collinear starts. The list's distances and energies, per Cr, are from rougher runs with fewer k-points, on the structure relaxed from parallel spins. With the two compared states relaxed and with the full k-points, this state lies 50 meV per Cr below parallel spins. The list leaves out further states, from −10.1 up."]}}